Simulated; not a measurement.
{"formula": "Tl2Cu2ZrSe4", "space_group": "C2/m", "property": "spin–orbit splittings at the band edges", "method": {"name": "r²SCAN with spin–orbit coupling", "program": "dft", "known_error": "In our tests on 11 semiconductors with no atom heavier than tellurium, r²SCAN's split-off energies were typically 5% under the measured ones (in Carrier and Wei, arXiv:cond-mat/0403409), while its gaps are usually too narrow, and its spin splittings have had only one test against measurement (Sakano et al., arXiv:1205.3005)."}, "notes": ["The bands, and so the gap, were made self-consistent with spin–orbit coupling, with no atom moved.", "The crystal has an inversion, which with time reversal keeps every level twofold, so no band's spins are split.", "The remaining notes are on the crystal's structure and ground state.", "r²SCAN puts Cu's and Ag's filled d levels too high, so such a compound's gap is typically 0.6 to 1.1 eV too narrow, and can close."], "values": {"r²SCAN_gap_without_the_coupling_eV": 0.25, "r²SCAN_gap_with_the_coupling_eV": 0.24, "valence_top_at": "Γ", "conduction_bottom_at": "Γ", "valence_spin_splitting_meV": 0, "valence_spin_splitting_coefficient_α_eV_Å": 0, "conduction_spin_splitting_meV": 0, "conduction_spin_splitting_coefficient_α_eV_Å": 0}, "structure": {"cell": {"a": 14.376, "b": 3.921, "c": 7.968, "beta": 108.67}, "sites": [["Tl", "4i", 0.1391, 0, 0.5739], ["Cu", "4i", 0.3173, 0, 0.0129], ["Zr", "2a", 0, 0, 0], ["Se", "4i", 0.1962, 0, 0.1816], ["Se", "4i", 0.4815, 0, 0.2248]], "relaxed_in": "r²SCAN", "starting_structure": "a calculated one from the Alexandria database"}, "ground_state": {"method": "r²SCAN", "program": "dft", "energy_above_hull_meV_per_atom": 3, "magnetic_order": "none"}, "notes_on_the_results": {"notes": ["Without the coupling, neither edge is a threefold level that lies clear of the other bands, so no split-off energy is given."]}, "run_times": {"this_property": ["r²SCAN+SOC single point with band energies (9 atoms, 80 k-points, with a search for the band edges over many further k-points): 22 s on 16 vCPUs (Intel Xeon)."]}}